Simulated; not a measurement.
{"formula": "CdZn2Se3", "space_group": "Cc", "property": "lattice thermal conductivity", "of": {"temperature_K": 300}, "method": {"name": "the phonons' Boltzmann equation with three-phonon, four-phonon and isotope scattering, and wave-like tunnelling between branches, on forces from r²SCAN+rVV10", "program": "The DFT code, phono3py 4.13 and FourPhonon 1.3, with our own scripts for the force constants", "known_error": "In our test of r²SCAN near 300 K on 44 crystals that are bonded in three dimensions, it lay typically 13% above single crystals' measured values and 50% above polycrystals', and one in ten was off by a factor of 2."}, "notes": ["Cd and Zn are ordered here on sites with like surroundings, over which a real sample may mix them at random. The conductivity is the ordered model's. Scattering by disorder is left out, so the disordered alloy's may be several times lower, above all where it mixes unlike masses.", "The conductivity is a mean over directions, for the perfect lattice as it is at 0 K, whether or not that survives to this temperature.", "The force constants were fitted to the forces in 142 randomly displaced supercells, with Born charges found by perturbation theory with r²SCAN.", "The strongest bonds set the cubic forces' share, which says little of a loosely held atom.", "The carriers' medians are weighted by the heat that each mode carries, and that of the free path needn't be the product of the other two. These medians follow whichever modes still carry the heat, so more scattering can raise them.", "Branches are counted from the lowest at each wavevector.", "The phonons' mesh has 810 wavevectors, and a listed mode's share of the heat is that of all its equivalent wavevectors together. The modes nearest Γ also stand for the longer waves that the mesh misses, so their shares, and those of the lowest frequencies, depend on the mesh. The four-phonon rates are sampled at random, so the lifetime and share of a mode that is scattered mostly that way can be far off.", "Tunnelling between branches is in the conductivity, and is left out of the shares of the heat and of the medians.", "An element's sites are numbered in the order in which the structure lists them.", "Wavevectors q are in the reciprocal axes of the conventional cell.", "The remaining notes are on the crystal's structure and ground state.", "The gap in r²SCAN+rVV10 is typically 20 to 30% too narrow, by our tests."], "values": {"conductivity_W_per_m_K": 5.9, "conductivity_by_axis_W_per_m_K": {"a": 6.2, "b": 5.5, "c": 6.0}, "principal_conductivities_W_per_m_K": [5.5, 5.8, 6.3], "isotopically_pure_conductivity_W_per_m_K": 6.0, "conductivity_in_100_nm_grains_W_per_m_K": 2.8, "conductivity_by_axis_within_one_100_nm_grain_W_per_m_K": {"a": 2.9, "b": 2.5, "c": 2.8}, "frequency_below_which_heat_is_carried_in_100_nm_grains_cm-1": {"50%": 42, "90%": 111}, "percent_of_heat_by_the_lowest_three_branches_in_100_nm_grains": 54, "lattice_thermal_diffusivity_mm2_per_s": 3.6, "isochoric_heat_capacity_MJ_per_m3_K": 1.63, "heat_carriers": {"median_free_path_nm": 160, "median_speed_km_per_s": 2.2, "median_lifetime_ps": 65, "percent_of_heat_capacity_that_carries_half_the_heat": 0.5}, "frequency_below_which_heat_is_carried_cm-1": {"50%": 31, "90%": 90}, "percent_of_heat_by_frequency_cm-1": {"0 to 20": 21, "20 to 40": 50, "40 to 60": 10, "60 to 80": 6, "80 to 100": 5, "100 to 120": 4, "over 120": 3}, "percent_of_heat_by_branch": {"1": 28, "2": 26, "3": 22, "4": 2, "5": 2, "6": 1, "7 to 36": 19}, "modes_that_carry_the_most_heat": [{"branch": 3, "at": "q = (0, 1/5, 0)", "equivalent_wavevectors": 2, "frequency_cm-1": 23, "speed_km_per_s": 4.1, "lifetime_ps": 180, "percent_of_heat": 3.4}, {"branch": 3, "at": "q = (1/9, 1/5, 0)", "equivalent_wavevectors": 4, "frequency_cm-1": 32, "speed_km_per_s": 4.0, "lifetime_ps": 100, "percent_of_heat": 3.2}, {"branch": 3, "at": "q = (0, 1/5, 1/9)", "equivalent_wavevectors": 4, "frequency_cm-1": 31, "speed_km_per_s": 3.9, "lifetime_ps": 100, "percent_of_heat": 3.1}, {"branch": 3, "at": "q = (1/9, 0, 0)", "equivalent_wavevectors": 2, "frequency_cm-1": 25, "speed_km_per_s": 4.4, "lifetime_ps": 120, "percent_of_heat": 2.6}, {"branch": 3, "at": "q = (1/9, 1/5, −1/9)", "equivalent_wavevectors": 4, "frequency_cm-1": 37, "speed_km_per_s": 4.2, "lifetime_ps": 63, "percent_of_heat": 2.1}, {"branch": 3, "at": "q = (0, 0, 1/9)", "equivalent_wavevectors": 2, "frequency_cm-1": 26, "speed_km_per_s": 4.5, "lifetime_ps": 95, "percent_of_heat": 2.1}, {"branch": 3, "at": "q = (1/9, 0, −1/9)", "equivalent_wavevectors": 2, "frequency_cm-1": 25, "speed_km_per_s": 3.8, "lifetime_ps": 130, "percent_of_heat": 2.0}, {"branch": 1, "at": "q = (1/9, 1/5, 0)", "equivalent_wavevectors": 4, "frequency_cm-1": 15, "speed_km_per_s": 2.2, "lifetime_ps": 180, "percent_of_heat": 1.7}], "heat_capacity_weighted_anharmonic_linewidth_percent_of_frequency": 1.7, "cubic_forces_at_classical_thermal_displacements_percent_of_harmonic": 21, "four_phonon_percent_of_heat_carrying_phonons_scattering": 15, "tunnelling_percent_of_conductivity": 3}, "structure": {"cell": {"a": 7.084, "b": 12.316, "c": 7.061, "beta": 109.12}, "sites": [["Cd", "4a", 0, 0.0866, 0], ["Zn", "4a", 0.0004, 0.4169, 0.0027], ["Zn", "4a", 0.0014, 0.2546, 0.5036], ["Se", "4a", 0.1069, 0.4185, 0.37], ["Se", "4a", 0.1348, 0.2615, 0.8719], ["Se", "4a", 0.1373, 0.0938, 0.3931]], "relaxed_in": "r²SCAN+rVV10", "starting_structure": "a calculated one from the Alexandria database"}, "ground_state": {"method": "r²SCAN+rVV10", "program": "dft", "energy_above_hull_meV_per_atom": 7, "magnetic_order": "none"}, "notes_on_the_results": {"notes": ["The direction of the lowest principal value lies along b.", "The conductivity would be 20% higher without four-phonon scattering, and unchanged in the relaxation-time approximation.", "Our own correction for the longest sound waves, which phono3py's mesh samples poorly, gives 15% of the conductivity.", "The grains' walls are taken to scatter every phonon. The conductivity in grains includes 0.16 W/(m K) of tunnelling, which was calculated again with the walls' scattering added to the modes' widths. The values by axis within one grain include tunnelling.", "By the fitted force constants, the lowest optical mode at Γ is 42 cm⁻¹, moving the atoms mostly along a, with 47% of its kinetic energy on Cd, 38% on Se (20% on Se1) and 15% on Zn; and the lowest mode of the waves that double the cell, at q = (0, 0, 1/2), is 35 cm⁻¹, moving the atoms mostly along a, with 42% of its kinetic energy on Se (16% on Se3 and 13% on Se1), 36% on Cd and 22% on Zn (11% on Zn1 and 11% on Zn2). Under 40 cm⁻¹ the fit can be off by tens of cm⁻¹, and can hide a weak instability. A mode can be low because its atoms are heavy, so these shares needn't show which atom is held most loosely.", "A separate calculation of its harmonic spectrum, by frozen waves, found no imaginary mode at its own wavevectors."]}, "run_times": {"this_property": ["Drawing of randomly displaced supercells: 2 s on 4 vCPUs (AMD EPYC).", "r²SCAN+rVV10 single point, 146 runs: from 11 s (36 atoms, 6 k-points) to 52 s (60 atoms, 12 k-points) on 16 vCPUs (AMD EPYC), summing to 57 min.", "r²SCAN DFPT permittivity and Born charges with their ground state (12 atoms, 60 k-points, 5×5×5 k-mesh for the density and further k-points of its own for the field's response): 4.4 min on 4 vCPUs (AMD EPYC 9R05).", "phono3py and FourPhonon, phonon Boltzmann transport with three-phonon scattering and randomly sampled four-phonon processes, after a fit of force constants to given forces (12 atoms, 810 three-phonon q-points): 9.3 min on 16 vCPUs (Intel Xeon).", "Together these used 18 vCPU-hours."]}}